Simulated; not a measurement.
{"formula": "GaAs", "space_group": "F-43m", "property": "a dopant's or impurity's charge states, levels and formation energy", "of": {"defect": "Ge on As's site"}, "series": ["Guests on As's site in GaAs (F-43m)", "Ge on As's site in different crystals"], "results": {"r²SCAN": {"method": {"name": "r²SCAN supercell at one k-point, searched from several starting structures in PBEsol, corrected for its size, and set against HSE06's band edges, with the energies of the states that are stable or nearly so from a larger supercell of 128 atoms at four k-points", "program": "VASP 6.6.1 for the supercells and the alignment of the band edges, and our DFT code for the host's permittivities, gap in HSE06 and competing phases, with our own scripts for the search, the relaxations and the size correction", "known_error": "As it's run here, 23 levels of single acceptors were 0.20 eV from measured ones on average, or 48% of their mean depth, and mostly too deep. It gave no value for 1 more, which may be the harder ones. The tests of the method as it's run here weren't blind: the calculation, and our rules for which values count, were refined after results on those cases had been seen, though nothing was fitted to them. With earlier builds and no larger supercell, a blind test missed our pass mark on 15 acceptors, whose depths were 0.20 eV from measured ones on average (75% of the mean depth), and mostly too large. Formation energies were checked only for 8 interstitial 3d metals in Si, and were 0.43 eV (16%) from measured ones on average, and mostly too low.", "formation_energies": "They are VASP's, all shifted by under 0.01 eV, which is our DFT code's difference from it on single points at a charge of −1, each with its own elements. That is because VASP's PAW files here are lighter."}, "values": {"host_band_gap_in_HSE06_eV": 1.36, "stable_charges": [0, -1], "transition_levels": [{"charges": "0/-1", "above_valence_band_eV": 0.12, "below_conduction_band_eV": 1.24, "kind": "probably a shallow acceptor"}], "formation_energy_with_fermi_level_at_valence_band_top_eV": {"0": 0.7, "-1": 0.82}, "formation_energy_with_fermi_level_in_mid_gap_eV": 0.14, "growth_for_these_energies": {"favours_the_defect": "most", "chemical_potentials_from_elements_at_0_K_eV": {"Ge": 0.0, "As": -0.9}, "in_equilibrium_with": ["elemental Ga", "elemental Ge"]}, "unpaired_electrons": {"0": 1, "-1": 0}}, "bader_charges": {"method": "Bader's partition of r²SCAN's density in our DFT code, on VASP's structures and spins, in units of e. They are usually much smaller than formal charges.", "by_the_cell's_charge": {"0": {"guest": -0.39, "atom_that_it_replaces": -0.77, "nearest_neighbours": [{"element": "Ga", "count": 4, "mean_charge": 0.64, "in_the_perfect_crystal": 0.77}]}, "−1": {"guest": -0.43, "atom_that_it_replaces": -0.77, "nearest_neighbours": [{"element": "Ga", "count": 4, "mean_charge": 0.63, "in_the_perfect_crystal": 0.77}]}}}, "second_code": {"method": "Our DFT code repeated the stable states in r²SCAN as single points on VASP's structures and spins, with its own PAW files and its own energies of the elements. It then searched each for a lower electronic state, with the spin free and the atoms held. The structures, the band edges, any change in a larger supercell and any hydrogen-like estimate are taken from the first calculation, so those aren't checked.", "levels_above_valence_band": {"(0/−1)": {"VASP_eV": 0.12, "dft_eV": 0.12, "difference_as_percent_of_the_gap": -0.1}}, "formation_energy_from_the_elements_in_mid_gap": {"VASP_eV": 1.05, "dft_eV": 1.05, "difference_as_percent": 0.1}, "search_by_charge": {"0": "It found no state more than 0.05 eV lower.", "−1": "It found no state more than 0.05 eV lower."}}}, "HSE06": {"method": {"name": "HSE06 supercell at one k-point, with the atoms relaxed from where r²SCAN left them after a search in PBEsol, and corrected for its size, with r²SCAN's changes of energy in a larger supercell of 128 atoms at four k-points", "program": "Our DFT code, after the semilocal runs in VASP 6.6.1, with our own scripts for the search, the relaxations and the size correction", "known_error": "As it's run here, 22 levels of single acceptors were 0.12 eV from measured ones on average, or 29% of their mean depth. It gave no value for 2 more, which may be the harder ones. The tests of the method as it's run here weren't blind: the calculation, and our rules for which values count, were refined after results on those cases had been seen, though nothing was fitted to them."}, "values": {"host_band_gap_eV": 1.36, "stable_charges": [0, -1], "transition_levels": [{"charges": "0/-1", "above_valence_band_eV": 0.18, "below_conduction_band_eV": 1.18, "doubt": "Its hole may be widely spread, which in so small a cell makes it too deep"}]}}, "DD-RSH-CAM": {"method": {"name": "DD-RSH-CAM supercell at one k-point, with the atoms relaxed from where r²SCAN left them after a search in PBEsol, and corrected for its size, with r²SCAN's changes of energy in a larger supercell of 128 atoms at four k-points", "program": "Our DFT code, after the semilocal runs in VASP 6.6.1, with our own scripts for the search, the relaxations and the size correction", "known_error": "As it's run here, 20 levels of single acceptors were 0.53 eV from measured ones on average, or 122% of their mean depth, and mostly too deep. We count that as a miss. It gave no value for 4 more, which may be the harder ones. The tests of the method as it's run here weren't blind: the calculation, and our rules for which values count, were refined after results on those cases had been seen, though nothing was fitted to them."}, "values": {"host_band_gap_eV": 1.57, "stable_charges": [0, -1], "further_charges_may_be_stable": true, "transition_levels": [{"charges": "0/-1", "above_valence_band_eV": 0.25, "below_conduction_band_eV": 1.32, "doubt": "Its hole may be widely spread, which in so small a cell makes it too deep"}]}}}, "agreement": "The functionals r²SCAN, HSE06 and DD-RSH-CAM agree that this defect can turn negative (an acceptor level), and that it is stable at a charge of 0 and −1. A level counts here however deep it is, and needn't dope the crystal. Further charges may be stable in DD-RSH-CAM. The one level that can be compared is (0/−1): r²SCAN, HSE06 and DD-RSH-CAM put it 9%, 13% and 16% of the way up their gaps, and differ by 7% of the gap. These results aren't independent: the hybrids start from r²SCAN's structures and spins, or from each other's, and try no other charge, and r²SCAN takes HSE06's band edges.", "formation_energy_from_the_elements_in_mid_gap": {"about": "The guest comes from its element at 0 K, and any atom that it replaces returns to its own, so no compound limits their chemical potentials. The Fermi level is in the middle of HSE06's gap, and each method has its own lowest charge there. The elements have r²SCAN's structures and magnetic orders in each method, but for weak moments and moves worth under 0.05 eV, and any change that r²SCAN found in a larger supercell is added in each. Unless it's noted otherwise, the r²SCAN and rev-vdW-DF2 values are VASP's, shifted by our DFT code's difference from it on single points in r²SCAN. The HSE06 value comes from the same code and supercells as its levels, with no dispersion forces. The rev-vdW-DF2 value comes from single points in VASP on r²SCAN's structures and spins, at each charge within 0.5 eV of the lowest in r²SCAN. HSE06's and rev-vdW-DF2's formation energies haven't been checked against measurements.", "r²SCAN": {"program": "VASP, shifted towards our DFT code", "charge": -1, "energy_eV": 1.05}, "HSE06": {"program": "our DFT code", "charge": -1, "energy_eV": 1.15, "by_charge_with_fermi_level_at_valence_band_top_eV": {"0": 1.65, "−1": 1.82}}, "rev-vdW-DF2": {"program": "VASP, shifted towards our DFT code", "charge": -1, "energy_eV": 0.91}, "agreement": {"on_the_sign": "they agree", "spread_eV": 0.24, "spread_as_percent_of_the_mean_size": 23}}, "explaining_quantities": {"about": "These are for the first supercell, and the charges that came out stable, except those whose energy is only an estimate. Each functional relaxes from the last one's structure, and stops once it's predicted to gain under 8 meV more (16 in r²SCAN, after its first step), so distances may be a few hundredths of an Å off its own minimum, or still the last one's. One k-point can split bonds that should be equal, by as much as 6% for a soft centre in a narrow gap, and so a splitting of that size doesn't show a real distortion. A guest's move off its site may be false too. Orbitals are Kohn–Sham ones at the supercell's one k-point, which misses the band edges, and count from that functional's own valence-band top with no correction for the cell's charge, so they aren't transition levels. The nearest atoms needn't all be bonded.", "host_band_edges_on_r²SCAN's_structure_with_the_mean_potentials_aligned": {"r²SCAN": {"valence_band_top_eV": 0.0, "conduction_band_bottom_eV": 0.93}, "HSE06": {"valence_band_top_eV": -0.17, "conduction_band_bottom_eV": 1.19}}, "host_static_permittivity_in_r²SCAN_principal_values": [13.6, 13.6, 13.6], "r²SCAN": {"moments_and_shares": "within VASP's atomic spheres", "nearest_atoms_of_the_replaced_atom_Å": {"Ga": [2.45, 2.45, 2.45, 2.45]}, "by_charge": {"0": {"no_atom_moved_in_this_functional": true, "nearest_atoms_Å": {"Ga": [2.39, 2.39, 2.43, 2.43]}, "guest_off_its_site_Å": 0.01, "largest_move_of_a_host_atom_Å": 0.07, "the_cell's_moment_μB": 1, "moment_on_the_guest_μB": 0.07, "highest_filled_orbital": {"eV": 0.0, "percent_on_the_guest": 7}, "lowest_empty_orbital": {"eV": 0.13, "percent_on_the_guest": 10}}, "-1": {"no_atom_moved_in_this_functional": true, "nearest_atoms_Å": {"Ga": [2.39, 2.39, 2.4, 2.4]}, "guest_off_its_site_Å": 0.02, "largest_move_of_a_host_atom_Å": 0.07, "the_cell's_moment_μB": 0, "highest_filled_orbital": {"eV": 0.04, "percent_on_the_guest": 8}, "lowest_empty_orbital": {"eV": 1.9, "percent_on_the_guest": 0}}}}, "HSE06": {"moments_and_shares": "Hirshfeld's and Voronoi's, in our DFT code", "nearest_atoms_of_the_replaced_atom_Å": {"Ga": [2.45, 2.45, 2.45, 2.45]}, "by_charge": {"0": {"nearest_atoms_Å": {"Ga": [2.4, 2.4, 2.45, 2.45]}, "guest_off_its_site_Å": 0.02, "largest_move_of_a_host_atom_Å": 0.05, "the_cell's_moment_μB": 1, "moment_on_the_guest_μB": 0.15, "highest_filled_orbital": {"eV": -0.06, "percent_on_the_guest": 7}, "lowest_empty_orbital": {"eV": 0.33, "percent_on_the_guest": 13}}, "-1": {"no_atom_moved_in_this_functional": true, "nearest_atoms_Å": {"Ga": [2.39, 2.39, 2.4, 2.4]}, "guest_off_its_site_Å": 0.02, "largest_move_of_a_host_atom_Å": 0.07, "the_cell's_moment_μB": 0, "highest_filled_orbital": {"eV": -0.03, "percent_on_the_guest": 8}, "lowest_empty_orbital": {"eV": 2.35, "percent_on_the_guest": 0}}}}, "DD-RSH-CAM": {"moments_and_shares": "Hirshfeld's and Voronoi's, in our DFT code", "nearest_atoms_of_the_replaced_atom_Å": {"Ga": [2.45, 2.45, 2.45, 2.45]}, "by_charge": {"+1": {"is_settled": false, "nearest_atoms_Å": {"Ga": [2.4, 2.4, 2.49, 2.49]}, "guest_off_its_site_Å": 0.04, "largest_move_of_a_host_atom_Å": 0.06, "the_cell's_moment_μB": 0, "highest_filled_orbital": {"eV": -0.45, "percent_on_the_guest": 15}, "lowest_empty_orbital": {"eV": 0.38, "percent_on_the_guest": 11}}, "0": {"nearest_atoms_Å": {"Ga": [2.41, 2.41, 2.45, 2.45]}, "guest_off_its_site_Å": 0.02, "largest_move_of_a_host_atom_Å": 0.04, "the_cell's_moment_μB": 1, "moment_on_the_guest_μB": 0.15, "highest_filled_orbital": {"eV": -0.04, "percent_on_the_guest": 8}, "lowest_empty_orbital": {"eV": 0.45, "percent_on_the_guest": 13}}, "-1": {"no_atom_moved_in_this_functional": true, "nearest_atoms_Å": {"Ga": [2.39, 2.39, 2.4, 2.4]}, "guest_off_its_site_Å": 0.02, "largest_move_of_a_host_atom_Å": 0.07, "the_cell's_moment_μB": 0, "highest_filled_orbital": {"eV": 0.0, "percent_on_the_guest": 9}, "lowest_empty_orbital": {"eV": 2.41, "percent_on_the_guest": 0}}}}}, "structure": {"host": {"relaxed_in": "r²SCAN", "relaxed_by": "our DFT code", "cell": {"a": 5.668}, "sites": [["Ga", "4a", 0, 0, 0], ["As", "4c", 0.25, 0.25, 0.25]], "starting_structure": "a measured one from the Crystallography Open Database"}, "defect_in_r²SCAN": {"supercell_vectors_Å": [[-8.502, 0.0, 8.502], [0.0, 8.502, 8.502], [-8.502, 8.502, 0.0]], "the_16_nearest_atoms_from_the_guest_by_charge_Å": {"0": [["Ga", -1.38, -1.38, -1.38], ["Ga", 1.38, -1.38, 1.39], ["Ga", 1.39, 1.42, -1.39], ["Ga", -1.39, 1.42, 1.4], ["As", -2.82, -0.02, -2.82], ["As", -2.82, 0.0, 2.83], ["As", 2.84, 0.0, -2.82], ["As", 2.83, -0.02, 2.83], ["As", -2.83, 2.84, 0.02], ["As", 0.02, 2.84, -2.83], ["As", 0.0, -2.84, -2.83], ["As", 0.02, -2.83, 2.84], ["As", -2.83, -2.84, -0.01], ["As", 2.84, -2.83, 0.02], ["As", 2.84, 2.83, -0.01], ["As", 0.0, 2.83, 2.84]], "-1": [["Ga", 1.39, 1.36, -1.39], ["Ga", -1.39, 1.36, 1.4], ["Ga", -1.37, -1.41, -1.37], ["Ga", 1.37, -1.4, 1.38], ["As", 0.02, 2.81, -2.83], ["As", -2.83, 2.81, 0.02], ["As", 2.83, 2.81, -0.02], ["As", -0.02, 2.81, 2.83], ["As", -2.82, -0.04, -2.82], ["As", 2.83, -0.04, 2.83], ["As", -0.01, -2.85, -2.83], ["As", 2.84, -0.01, -2.84], ["As", 2.83, -2.85, 0.02], ["As", -2.84, -0.01, 2.84], ["As", 0.01, -2.85, 2.83], ["As", -2.83, -2.85, -0.01]]}}}, "notes": {"on all the methods": ["Charges from +1 to −1 were calculated, in a supercell of 54 atoms whose images lie 12.0 Å apart. There, at one mean-value k-point, away from Γ, VASP relaxed 21 defect structures with PBEsol, and then, with r²SCAN, the best at each charge that the defect held. A relaxation stops, often at its first step in the second functional, once it is predicted to gain under 4 meV more in the first or 8 meV in the second (16 after its first step), and that gain is counted. One that runs out of steps may have up to 50 meV left. The size correction (after Kumagai and Oba) uses a static permittivity of 13.6. Of the structures in PBEsol, 12 began from random distortions, at charges of +1, 0 and −1. Where PBEsol left other forms near the best there, the lowest few were relaxed in r²SCAN too. That stage found no clearly lower state that is counted.", "Only the nearest neighbours are listed, so longer bonds may be left out.", "Every value leaves out spin–orbit coupling, which in r²SCAN narrows the host's gap by 0.11 eV (11%).", "The host was relaxed with its symmetry kept. On a coarser k-mesh that both codes took, VASP's gap with the supercell's PAW files differs from our DFT code's in HSE06 by −0.016 eV (−1.2%), and in DD-RSH-CAM by −0.075 eV (−4.7%). The conduction-band bottom is set by our DFT code's gap, so depths below it from VASP's cells would change by as much against VASP's own.", "DD-RSH-CAM's share of exact exchange comes from the electronic permittivity in r²SCAN, and wasn't made self-consistent. Fitted to the screening in the random-phase approximation on r²SCAN's bands, its inverse range is 1.20 Å⁻¹.", "The search can still miss a lower structure. In 91 settled defects of a random sample, twelve further random starting structures at each charge that they held lowered the least energy at some Fermi level by over 0.1 eV in 11, in r²SCAN's first supercell. The median of those falls was 0.4 eV (17% of the gap), and the largest 1.9 eV. Counting unstable charges too, 27 of 424 states fell by over 0.1 eV. This record's values include no such further random structures.", "To scale any error here, 0.1 eV is 7.4% of this crystal's gap in HSE06. The tests and other runs of ours that the methods' notes cite mostly used earlier builds of the programs."], "on r²SCAN": ["Aligned by the mean electrostatic potential, HSE06's valence-band top lies 0.17 eV below r²SCAN's, and its conduction-band bottom 0.25 eV above r²SCAN's, whose gap is 0.93 eV with the supercell's settings. Unless it is said below, a deep level stays put while those edges move, so its depth changes by that edge's shift.", "With r²SCAN, VASP also relaxed the states that are stable or nearly so in a larger supercell, of 128 atoms whose images lie 16.0 Å apart, and corrected them likewise. That changed their energies by +0.05 eV at +1, +0.05 eV at 0 and −0.01 eV at −1. In that cell they and the perfect crystal were last relaxed with four k-points in place of one, which by itself changed their energies by up to 0.01 eV, except that a state with a trapped or a widely spread carrier kept one, and takes that change from a state without it. The results include those changes, while the structures are the first cell's. Any other charge takes the change of the nearest one that was repeated. Counting from the valence-band top, the first cell alone gave (0/−1) at 0.18 eV.", "At a charge of 0 the hole has a wide orbital made of the band's own states, so that hole's energy is counted from the valence-band top, and moves with it from r²SCAN to HSE06.", "At a charge of −1, it has 4 Ga at 2.39 Å, where As had 4 Ga at 2.45 Å. At a charge of 0, with one unpaired electron, it has 4 Ga at 2.39 to 2.43 Å, where As had 4 Ga at 2.45 Å.", "With the Fermi level at the valence-band top, the formation energy is 0.74 eV at a charge of +1. By these runs that charge is never stable, and in a larger cell the defect may not keep it.", "With the Fermi level less than 0.54 eV below the conduction-band bottom its energy is below zero, so it would form until it had pushed the Fermi level back.", "The level (0/−1) is probably shallow, since nearly all of its depth is the correction for the cell's size.", "The chemical potentials rest on energies at 0 K in r²SCAN, by our DFT code, of the elements, the host and any competing phases, each relaxed within its symmetry and searched for lower magnetic states in small cells. Those phases were picked from lists of known and predicted crystals by earlier calculations and learned potentials' estimates, so one may have been missed. Unmeasured cells that seem to be only the host with a little of the guest weren't counted."], "on HSE06": ["Our DFT code then relaxed the perfect cell and four of the defect's structures in HSE06, on the same lattice. The perfect cell's atoms hardly moved. The valence-band top is the perfect cell's highest level, moved by HSE06's step from its k-point to the true top, and the gap of 1.4 eV is HSE06's by our DFT code.", "A carrier is widely spread in the hybrid. In so small a cell such a hole's exchange with itself and the size correction tend to make its level too deep, and it may really be shallow.", "At each structure's end our DFT code searched for a lower electronic state, with the net spin free. The atoms were held in that search, so it can miss a state that is lower only once they have moved. For the states that count it found none more than 0.03 eV lower.", "With r²SCAN, VASP also relaxed the states that are stable or nearly so in a larger supercell, of 128 atoms whose images lie 16.0 Å apart, and corrected them likewise. That changed their energies by +0.05 eV at +1, +0.05 eV at 0 and −0.01 eV at −1. In that cell they and the perfect crystal were last relaxed with four k-points in place of one, which by itself changed their energies by up to 0.01 eV, except that a state with a trapped or a widely spread carrier kept one, and takes that change from a state without it. HSE06 wasn't run in that cell, and its energies at those charges are given the same changes. Any other charge takes the change of the nearest one that was repeated.", "As the Fermi level rises through the gap, the defect's charge goes from 0 to −1. (0/−1) lies 0.18 eV above the valence-band top and 1.18 eV below the conduction-band bottom. No positive state was found to be stable in the gap (though +1 misses by under 0.01 eV).", "Counting from the valence-band top, the study from r²SCAN's energies, in the same gap, has (0/−1) at 0.12 eV.", "At a charge of −1, it has 4 Ga at 2.39 Å, where As had 4 Ga at 2.45 Å. At a charge of 0, with one unpaired electron and 32% of the atoms' spin on one Ge and two As, it has 4 Ga at 2.40 to 2.45 Å, where As had 4 Ga at 2.45 Å.", "The defect's own relaxation in HSE06 gained 0.01 eV at +1, 0.01 eV at 0 and 0.00 eV at −1. At a charge of 0 a carrier has a wide orbital, which in so small a cell gains up to 0.11 eV too much by exchange with itself, so it may be bound that much less.", "The following capture's numbers are only for information, and aren't settled, since a carrier has a wide orbital, which so small a cell confines. At a charge of 0 the defect can capture an electron from the conduction-band bottom, which frees 1.18 eV. The atoms then move, by 1.2 amu^½ Å in mass-weighted distance, and give 0.11 eV to phonons, so the emission peaks at 1.07 eV. Of that relaxation, 0.03 eV is the correction for the cell's size, mostly for the ions' polarisation beyond it. The motion and its forces are only those within the cell. They relax too little within the cell for the phonons' energy to be told from noise, but by a classical estimate the band is 0.18 eV wide at half its height at 300 K. As it came, that energy is 29 meV, for a Huang–Rhys factor of 3.8, which is only for information. The two states' parabolas cross 2.6 eV up, which is the classical barrier to capture without light. Any error in HSE06's gap passes into these energies."], "on DD-RSH-CAM": ["Our DFT code then relaxed the perfect cell and four of the defect's structures in DD-RSH-CAM, on the same lattice. The perfect cell's atoms hardly moved. The valence-band top is the perfect cell's highest level, moved by DD-RSH-CAM's step from its k-point to the true top, and the gap of 1.6 eV is DD-RSH-CAM's by our DFT code. DD-RSH-CAM's share of exact exchange falls from 100% at short range to 9% at long range, which is the inverse of the crystal's electronic permittivity, and is half way between at 0.4 Å.", "A carrier is widely spread in the hybrid. In so small a cell such a hole's exchange with itself and the size correction tend to make its level too deep, and it may really be shallow. The levels beside a charge of +1 aren't settled.", "A charge of +1 isn't counted, since its last carriers are probably the band's own, which only so small a cell holds near the defect.", "At each structure's end our DFT code searched for a lower electronic state, with the net spin free. The atoms were held in that search, so it can miss a state that is lower only once they have moved. For the states that count it found none more than 0.03 eV lower.", "With r²SCAN, VASP also relaxed the states that are stable or nearly so in a larger supercell, of 128 atoms whose images lie 16.0 Å apart, and corrected them likewise. That changed their energies by +0.05 eV at +1, +0.05 eV at 0 and −0.01 eV at −1. In that cell they and the perfect crystal were last relaxed with four k-points in place of one, which by itself changed their energies by up to 0.01 eV, except that a state with a trapped or a widely spread carrier kept one, and takes that change from a state without it. DD-RSH-CAM wasn't run in that cell, and its energies at those charges are given the same changes. Any other charge takes the change of the nearest one that was repeated.", "As the Fermi level rises through the gap, the defect's charge seems to go from +1 to 0, then −1. (+1/0) isn't settled, and came out 0.07 eV above the valence-band top and 1.50 eV below the conduction-band bottom. (0/−1) lies 0.25 eV above the valence-band top and 1.32 eV below the conduction-band bottom.", "Counting from the valence-band top, the study from r²SCAN's energies, in HSE06's gap of 1.4 eV, has (0/−1) at 0.12 eV. That puts (0/−1) 1.24 eV below HSE06's conduction-band bottom.", "At a charge of −1, it has 4 Ga at 2.39 Å, where As had 4 Ga at 2.45 Å. At a charge of 0, with one unpaired electron and 32% of the atoms' spin on one Ge and two As, it has 4 Ga at 2.41 to 2.45 Å, where As had 4 Ga at 2.45 Å. At a charge of +1, it has 4 Ga at 2.40 to 2.49 Å, where As had 4 Ga at 2.45 Å.", "The defect's own relaxation in DD-RSH-CAM gained 0.02 eV at +1, 0.01 eV at 0 and 0.00 eV at −1. At a charge of +1 and 0 a carrier has a wide orbital, which in so small a cell gains up to 0.15 eV too much by exchange with itself, so it may be bound that much less.", "The following capture's numbers are only for information, and aren't settled, since a carrier has a wide orbital, which so small a cell confines. At a charge of 0 the defect can capture an electron from the conduction-band bottom, which frees 1.32 eV. The atoms then move, by 1.2 amu^½ Å in mass-weighted distance, and give 0.11 eV to phonons, so the emission peaks at 1.21 eV. Of that relaxation, 0.03 eV is the correction for the cell's size, mostly for the ions' polarisation beyond it. The motion and its forces are only those within the cell. They relax too little within the cell for the phonons' energy to be told from noise, but by a classical estimate the band is 0.18 eV wide at half its height at 300 K. As it came, that energy is 29 meV, for a Huang–Rhys factor of 3.8, which is only for information. The two states' parabolas cross 3.3 eV up, which is the classical barrier to capture without light. Any error in DD-RSH-CAM's gap passes into these energies."]}, "run_times": ["HSE06 single point, with a search for lower states, in our DFT code (54 atoms): 153 s on 8 vCPUs (AMD EPYC).", "HSE06 relaxation, with a search for lower states, in our DFT code (54 atoms): 97 s on 8 vCPUs (AMD EPYC).", "HSE06 band edges of the host in our DFT code (2 atoms): 4 s on 16 vCPUs (AMD EPYC).", "HSE06 relaxation, with a search for lower states, in our DFT code, 4 runs (54 atoms): 12 to 25 s each on one H200.", "DD-RSH-CAM single point, with a search for lower states, in our DFT code (54 atoms): 197 s on 8 vCPUs (AMD EPYC).", "DD-RSH-CAM relaxation, with a search for lower states, in our DFT code (54 atoms): 93 s on 8 vCPUs (AMD EPYC).", "DD-RSH-CAM band edges of the host in our DFT code (2 atoms): 6 s on 16 vCPUs (AMD EPYC).", "DD-RSH-CAM relaxation, with a search for lower states, in our DFT code, 4 runs (54 atoms): 21 to 36 s each on one H200.", "HSE06 single point, with a search for lower states, in our DFT code (54 atoms): 12 s on one H200.", "DD-RSH-CAM single point, with a search for lower states, in our DFT code (54 atoms): 12 s on one H200.", "HSE06 single point of a reference in our DFT code, 2 runs (2 atoms): 16 to 28 s each on 8 vCPUs (AMD EPYC).", "r²SCAN single point, with a search for lower states, in our DFT code, 3 runs (54 atoms): 32 to 125 s each on 8 vCPUs (AMD EPYC, Intel Xeon).", "r²SCAN single point of a reference in our DFT code, 2 runs (2 atoms): 4 to 5 s each on 8 vCPUs (AMD EPYC)."]}